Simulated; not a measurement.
{"film": "Mo", "face": "Mo(111)", "precursor": "MoH2Cp2", "co_reactants": ["O3", "H2"], "abbreviations": {"CpH": "cyclopentadiene, C5H6", "Cp": "cyclopentadienyl, C5H5"}, "about": "A calculated cycle of thermal atomic layer deposition (ALD), in growth on one face of the film itself, so it says nothing of nucleation on another material. Its values are calculated, and use a measurement only where they say so. The precursor and the process may never have been tried, and volatility wasn't calculated. * marks an adsorbed species, (g) a gas and (s) a solid. Formulas show which atoms are joined, and no multiple bonds.", "caveat": "In rev-vdW-DF2's tests of this slab with Cl, CO and an adatom, a finer k-mesh than the energies' moved an energy of adsorption by up to 0.03 eV (1.5%), a wider cell (where the site was the same) by 0.010 eV (0.6%), and more held layers by 0.06 eV (3.7%), where the percentages are of those energies' mean size.", "series": ["Thermal ALD on Mo(111) with O3 and then H2, in which the metal's precursor changes", "Thermal ALD on Mo(111) from MoH2Cp2, in which the co-reactant changes", "Thermal ALD from MoH2Cp2 and O3 and then H2, in which the film or its face changes"], "conditions": "MoH2Cp2 at 10 Pa for 2 s, then O3 at 100 Pa for 10 s, then H2 at 100 Pa for 10 s, each followed by 5 s in vacuum.", "method": {"slab": "The slab was cut from the crystal at rev-vdW-DF2's lattice (a = 3.149 Å), and is 9.7 Å thick, with its lowest 50% of atoms held. In rev-vdW-DF2 its surface energy is 8% above that of the lowest face that was tried, (110).", "dft": "Plane-wave PAW DFT in our DFT code. Each adsorbed fragment and each step was calculated alone on a slab about 11 to 14 Å wide. Learned potentials proposed poses and paths, and rev-vdW-DF2 gave the structures and the adsorbates' harmonic vibrations. r²SCAN+rVV10, optB88-vdW and RPBE are single points on those. optB88-vdW is close kin to rev-vdW-DF2, so their agreement shows little. RPBE has no dispersion, and can leave a molecule unbound on those structures, which acts as a false barrier to its landing, so its kinetics means little for bulky precursors.", "network": "The steps were listed by rule: the loss of each ligand, the scissions of small fragments, chosen transfers of H and of ligands, and the ways to volatile products. A step outside that list may be faster. A metal complex or silane that any of our cycles doses is taken only in the pose in which it lands, even where a step makes it on the face. Some have a form that is lower by 0.2 to about 2 eV, so such a step can be far too slow. A larger ligand breaks down only by the one or two routes that a rough search with the learned potential PET-MAD found easiest, and takes H in one order. That choice matters: for one Ru precursor, adding other cycles' carbon fragments cut the growth 7 to 600 times, and the precursor's own deposition thousands of times.", "rates": "Harmonic transition-state theory, on the adsorbates' own modes less a saddle's lowest, with those under 50 cm⁻¹ raised to that, and ideal gases with their full entropy. There's no tunnelling, and equivalent paths count once. Diffusion and a molecule's landing in its adsorbed state are assumed to have no barrier. An atom joins or leaves a solid, with no barrier, as a bare adatom. On a flat face a lone one usually lies well above the solid, so the last ligand may leave more easily at a real step or island. A metal atom can also do so with one of the face's O, as at a kink, and in a further run with one halogen. Either can give etching, which may or may not be real. Where DFT's layers of a compound film's own elements, or of Al or Zn, gather into islands, atoms also pass straight between those and the solids, which can speed etching as well as growth, though a step's values are a lone adatom's. Other atoms first have to leave theirs.", "simulation": "Our own mean-field rate equations, with 15 sites a nm² and nothing fitted to measurements, ran from the clean face for up to 100 cycles. Residues can go on building up for thousands, so even a growth that isn't marked as still changing may later fall, or stop. By-products never return, one with a metal, Si or B but no C or H leaves no faster than its vapour pressure in that functional allows (where it isn't also a reactant, and the calculated solids and 100 Pa of O2 can make it up; RPBE's is often many powers of ten above the others', and can give false etching), and the face keeps its structure. In a cycle, residues stay on top and block the face, and a solid that their chemical potentials favour is only noted. The precursor was also run by itself, on the steps that all its cycles on this face share, and once more with its metal's carbides, nitrides, oxides and phosphides free to grow and one atomic layer of the film within reach. Any carbon of its own can also become graphite, with no barrier, in a third such run, and in no other. In those three its own O, and its N except on a nitride, are crowded as its other fragments are. No other solid has a surface of its own, so the model can miss the growth of an oxide that ends a real window. The cycles ended sooner only where they repeated exactly, or were very slow to integrate. Any others are marked as still changing if their deposit varied by over 5% plus 0.005 atoms a nm² in the last 30, unless they swing. A swing's mean can depend on the time steps. Bare foreign adatoms that are under 1e-20 a site name no solid, unless the face also holds islands of them, or bare carbon chains.", "crowding": "A fragment's binding weakens as in DFT's layers of it, or of one with the same two or more atoms other than H, and steeply beyond the densest, which a small cell can make too sharp for a large ligand. Any other, and NH3, is raised by the layer's spreading pressure times its van der Waals footprint, and if it's volatile by at most its binding. Any attraction in DFT's layers is left out, unless single atoms gather into islands. A gas with a calculated vapour pressure counts as volatile above 1e-4 Pa, a sharp switch that can itself start or stop the growth. Only this cycle's own layers lend their curves, so another cycle on this face may crowd the same fragment differently. A molecule that may lie on top of the layer takes almost no room, so one that evaporates slowly can pile up past a layer. A metal complex's saddle is raised as its reactants are, and any other by the mean of its two sides. There are no hydrogen bonds between unlike species, so NH3 and H2O are hindered too much. In 5678 of our rev-vdW-DF2 calculations of a fragment or a saddle in a layer of another, made after this rule was chosen, the mean rise was 0.52 eV, and 0.80 eV by this rule, whose mean error was 0.50 eV (77% of the rises' mean size). 40% of those layers were of O, CO, Cl or F, and 75% on pure metals. A full layer can jam, since a step's products need their whole size in it, which can give a false lack of growth. Growth can be very sensitive to those sizes: making one residue 7% smaller cut one cycle's a hundredfold, and giving fragments that differ only in H their own sizes, in place of one, moved some onsets by over 200 K, in several functionals alike. The model also assumes that H crowds only H, that bare metal atoms crowd only each other, that a co-reactant's own O, N, halogen, Si, B, Al or Zn species crowd only each other (but for O beside a halide or oxide precursor), and that all the rest crowd each other. In DFT's layers those groups do crowd each other. The assumption stands in for a real layer's defects and for reactions on top of it, so the groups' amounts can add up to more than a real face holds. One further run has a single group. Where a layer was calculated in two cells, and its lone fragment binds more strongly in the wider one than in the narrower, that gain is left out, as is any smaller repulsion. Here an adsorbed metal atom with two or more O and nothing else is crowded as those O are, since by its footprint it would take the place of a layer of O. DFT's few cells of such oxides among O crowd them less than that, so their escape may be underestimated."}, "checks_against_measurements": ["This model missed our pass mark against published processes (70% of each outcome right, and temperatures within 50 K, better than guessing their median and 75% in order). So did an earlier version, whose cases guided its changes. It ran at its own doses, on flat faces, and is fitted to no case, but wasn't built blind to any. Growth counted, self-limited or not, at any temperature that the paper tried, unless one foreign solid stayed favoured. The figures are rev-vdW-DF2's. Its new cases are too few for a pass. Of 6 processes that grew the metal, it grew it in 3, but all of those are just old cases with one more dose. In 6 that grew an oxide or a nitride, it grew no metal, but nothing else either. For 7 precursors, its temperatures of decomposition were a mean 219 K from the published ones (42% of the absolute temperature; +162 K with its sign), or 120 K (23%; +40 K) if their carbon can become graphite, against 85 K for guessing their median. Many of the published ones are only upper bounds, and one is disputed. On the old cases, which are no test of the changes, it grew the metal in 19 of the 24 that did (RPBE in 4, and rev-vdW-DF2 in 2 if every adsorbate crowds every other), and wrongly in 3 of the 11 that didn't. It was off by 78 K (16%; +58 K) in 18 lowest reported temperatures of growth, against 47 K for guessing, and by 267 K (50%; +255 K) in 8 of decomposition, or 126 K (24%; +37 K) with graphite, against 86 K. Temperatures outside 50 to 650 °C count as those ends, and without graphite 9 of the 15 precursors didn't decompose below 650 °C. Most of the processes that grew the metal burn the ligands of Ru, Rh or Ir, and none confirms the model's growth from a chloride, or of a silicide or an aluminide.", "The model also missed our pass mark on published processes for Co, Cu, Ni, Pt, W and four nitrides, with no silicide or aluminide among them. They were listed beforehand, but the model was then changed after runs on closely related cycles, and a few weren't calculated. In rev-vdW-DF2 it grew the metal in 13 of 15 that did (7 if every adsorbate crowds every other, and 4 in RPBE), though two of those were only a Cu precursor's own decomposition. The count stayed at 13 until more of nitrogen's steps were added, which made it 14, but that came after these results had been seen, so the gain is no test. It grew the metal in just 2 of 12 more that had been set aside as poorer tests. It grew a conducting nitride in 2 of 10 that did, and only from 450 °C. Of 28 that gave an oxide, another nitride or nothing, it wrongly grew the conductor in 11 (4 with that crowding), and nothing in 14. With O₂ or O₃ as the only co-reactant, all 12 processes of Co, Cu, Ni and W really gave oxides, but it gave the metal in 7. It was off by a mean 122 K (23% of the absolute temperature; +89 K with its sign) in 11 lowest reported temperatures of growth, most of all on the nitrides, against 79 K for guessing their median. In 11 temperatures of decomposition, many only bounds and none on Cu or Ni, it was off by 264 K (51%; +264 K), or 135 K (26%; +84 K) with graphite, against 66 K. Those figures count as 650 °C the 2 that didn't grow below that, and the 7 that didn't decompose (1 with graphite).", "Against the tabulated enthalpies of 26 whole reactions of 12 precursors (halides, carbonyls and RuO₄), for each molecule of precursor, the mean absolute error was 1.57 eV (47% of the mean size) in rev-vdW-DF2, 1.59 (47%) in r²SCAN+rVV10, 1.94 (57%) in optB88-vdW and 1.76 (52%) in RPBE. Every one was too far uphill in every method, so the methods' spread doesn't show this error. VASP repeated three of them in all but RPBE, and was a further 0.05 to 0.36 eV uphill (2% to 13% of the error). In rev-vdW-DF2, 93 differences between them of over 0.3 eV (5.1 on average) were 15% off, and 95% had the right sign. So rev-vdW-DF2 missed our pass mark (0.5 eV and 15%). For 3 that burn two precursors' ligands, the mean absolute error was 5.53 eV (8.9% of the mean size) in rev-vdW-DF2, 4.46 (7.1%) in r²SCAN+rVV10, 5.67 (9.1%) in optB88-vdW and 4.88 (7.8%) in RPBE. So rev-vdW-DF2 missed our pass mark (the same).", "Against 15 barriers of small molecules on Ru, Rh, Ir and NiAl, derived from measurements (three are those of functionals that match molecular beams, one of them RPBE), the mean absolute error was 0.41 eV (46% of the mean size) in rev-vdW-DF2, 0.50 (55%) in r²SCAN+rVV10, 0.35 (39%) in optB88-vdW and 0.16 (18%) in RPBE. On average rev-vdW-DF2 put the 7 from the gas 0.56 eV (77%) too low, the 5 splittings on the surface 0.29 eV (31%) too low and the 3 recombinations 0.28 eV (22%) too high. In rev-vdW-DF2, 29 differences between them of over 0.2 eV (0.87 on average) were 58% off, and 86% had the right sign. So rev-vdW-DF2 missed our pass mark (0.2 eV and 25%, with differences under 50% off and 85% right in sign). RPBE met it. Trends between faces are barely tested. No measured case had a halogen, a precursor or a large ligand, or was on Mo or a silicide.", "Against 9 binding energies of H, O and small molecules on Ru, Rh and Ir, derived from measurements, the mean absolute error was 0.33 eV (29% of the mean size) in rev-vdW-DF2, 0.49 (43%) in r²SCAN+rVV10, 0.33 (29%) in optB88-vdW and 0.29 (25%) in RPBE. In rev-vdW-DF2, all of them were too strong. RPBE's error is mostly that of NH₃ and two alkanes, which it binds too weakly or not at all. In rev-vdW-DF2, 7 differences between them of over 0.2 eV (0.61 on average) were 25% off, and 100% had the right sign. So rev-vdW-DF2 missed our pass mark (0.2 eV and 25%, with differences under 50% off and 85% right in sign). Trends between faces are barely tested. No measured case had a halogen, a precursor or a large ligand, or was on Mo or a compound."], "this_network": {"fragments": 82, "steps": {"with a saddle": 143, "with no saddle on their lowest proposed path": 2, "with an estimated top": 5, "dropped, since a fragment of theirs falls apart by itself": 2}, "layers": 12}, "how_steps_are_given": "All are for the bare face, and count from reactants that lie apart, so crowding changes them. A rate is the constant times each reactant's coverage, and a landing's is for one site at its dose's pressure. The bonds and the prefactor are rev-vdW-DF2's, and the prefactor goes with the electronic barrier at 300 °C. The lists of fastest steps rank only scissions, chosen transfers and desorption, and not additions or most other reverse steps, which may be faster.", "cycle": {"simulation": "rev-vdW-DF2's at 350 °C", "outcome": "self-limited growth", "its last cycle's balance for each Mo atom, to two figures, without traces but with side reactions, which an endless supply of gas can make huge": "MoH2Cp2(g) + 9.5e+06 O3(g) + 1.8 H2(g) → Mo(s) + 0.091 CpH(g) + 7.7 CO2(g) + 1.9 CO(g) + 1.4e+07 O2(g) + 7.6 H2O(g)", "doubt": "On a real face they may stay, or react in another way.", "route": "One closed route along that cycle's net flows, for one unit of Mo. Others run beside it, so its net reaction needn't be the balance. On balance this route takes up no H2.", "net": {"reaction": "MoH2Cp2(g) + 26/3 O3(g) → Mo(s) + 10 CO2(g) + 6 H2O(g)", "electronic energy, and free energy at 200, 300 and 400 °C with each gas at 1 bar, in eV": {"rev-vdW-DF2": [-66.39, -70.07, -70.96, -71.83], "r²SCAN+rVV10": [-70.15, -73.84, -74.72, -75.6], "optB88-vdW": [-66.89, -70.57, -71.46, -72.33], "RPBE": [-67.14, -70.82, -71.71, -72.58]}, "agreement": "The functionals agree on the sign at 300 °C, where they differ by up to 3.76 eV, or 5% of its mean size.", "by_other_methods": {"about": "Enthalpy at 298 K, partly from measurement. The gases and the solid's free atoms are in each method, in Gaussians, with rev-vdW-DF2's vibrations. The atoms condense by their elements' measured enthalpies of sublimation (CRC Handbook, 2000), and a compound forms from its elements in rev-vdW-DF2. It has no spin–orbit coupling, whose lowering of a heavy atom would put deposition further downhill. No rate or simulation uses it. Against the tabulated enthalpies of 12 reductions of gaseous halides and oxides by H₂, the mean absolute error was 0.46 eV (20% of the mean size) in ωB97M-V, 0.55 (23%) in ωB97M(2) and 0.35 (15%) in CCSD(T). So ωB97M-V missed our pass mark (0.5 eV and 15%). On the 26 reactions by which the slabs' methods were checked, the mean absolute error was 0.72 eV (21% of the mean size) in ωB97M-V, 0.85 (25%) in ωB97M(2) and 0.32 (9.4%) in CCSD(T). On the 3 that burn ligands, the mean absolute error was 1.68 eV (2.7% of the mean size) in ωB97M-V, 1.68 (2.7%) in ωB97M(2) and 0.32 (2.1%) in CCSD(T) (on the 1 that gave a value). No scored case had Rh or Ir.", "enthalpy_at_25_°C_eV": {"CCSD(T)": -71.93, "ωB97M-V": -74.09, "ωB97M(2)": -73.43}}}, "doses": [{"dose": "MoH2Cp2", "sum": "MoH2Cp2(g) → Mo(s) + 6 H2(g) + 5 C2*", "steps": [{"step": "MoH2Cp2(g) → MoH2Cp2*", "rev-vdW-DF2": [-5.24, 0.0, 3.7, 3.7, 3.7], "r²SCAN+rVV10": [-5.76, 0.0, 3.7, 3.7, 3.7], "optB88-vdW": [-5.02, 0.0, 3.7, 3.7, 3.7], "RPBE": [-2.78, 0.0, 3.7, 3.7, 3.7]}, {"step": "MoH2Cp2* → MoHCp2* + H*", "rev-vdW-DF2": [0.04, 0.04, 12.6, 12.9, 13.1], "r²SCAN+rVV10": [-0.02, 0.01, 13.0, 13.1, 13.1], "optB88-vdW": [-0.1, 0.02, 13.0, 13.0, 13.1], "RPBE": [-0.24, 0.01, 13.0, 13.1, 13.1], "bonds_at_the_saddle": "Mo–H 2.33 Å", "log10_prefactor": 13.2}, {"step": "MoHCp2* → MoCp2* + H*", "note": "Its lowest proposed path had no saddle. Any further barrier is the height of a pose on that path over the lowest one.", "rev-vdW-DF2": [-0.16, 0.0, 13.0, 13.1, 13.1], "r²SCAN+rVV10": [-0.16, 0.0, 13.0, 13.1, 13.1], "optB88-vdW": [-0.06, 0.0, 13.0, 12.9, 12.8], "RPBE": [0.0, 0.09, 12.1, 12.1, 12.1], "log10_prefactor": 13.1}, {"step": "MoCp2* → Mo(cyclo[CCHCHCHCH])(Cp)* + H*", "rev-vdW-DF2": [-0.33, 0.7, 7.2, 8.3, 9.1], "r²SCAN+rVV10": [-0.42, 0.77, 6.5, 7.7, 8.6], "optB88-vdW": [-0.37, 0.68, 7.4, 8.5, 9.3], "RPBE": [-0.38, 0.71, 7.1, 8.2, 9.1], "bonds_at_the_saddle": "C–H 1.73 Å", "log10_prefactor": 14.5}, {"step": "Mo(cyclo[CCHCHCHCH])(Cp)* → Mo(Cp)* + cyclo[CCHCHCHCH]*", "rev-vdW-DF2": [-0.33, 4.0, 5.5, 6.5], "r²SCAN+rVV10": [-0.34, 0.94, 3.4, 5.0, 6.2], "optB88-vdW": [-0.36, 0.93, 3.5, 5.1, 6.2], "RPBE": [-0.76, 1.05, 2.2, 4.1, 5.3], "bonds_at_the_saddle": "Mo–C 2.65 Å", "log10_prefactor": 13.3}, {"step": "Mo(Cp)* → Mo(cyclo[CCHCHCHCH])* + H*", "rev-vdW-DF2": [0.25, 1.21, 1.3, 3.3, 4.7], "r²SCAN+rVV10": [0.19, 1.29, 0.4, 2.6, 4.1], "optB88-vdW": [0.32, 1.26, 0.8, 2.8, 4.3], "RPBE": [0.67, 1.32, 0.1, 2.3, 3.9], "bonds_at_the_saddle": "C–H 1.67 Å", "log10_prefactor": 14.0}, {"step": "Mo(cyclo[CCHCHCHCH])* → Mo* + cyclo[CCHCHCHCH]*", "rev-vdW-DF2": [0.21, 0.76, 4.9, 6.3, 7.2], "r²SCAN+rVV10": [0.27, 0.83, 4.1, 5.6, 6.7], "optB88-vdW": [0.18, 0.75, 5.0, 6.3, 7.3], "RPBE": [0.13, 0.78, 4.6, 6.0, 7.0], "bonds_at_the_saddle": "Mo–C 2.76 Å", "log10_prefactor": 12.9}, {"step": "cyclo[CCHCHCHCH]* → cyclo[CCCHCHCH]* + H*", "times": "2", "rev-vdW-DF2": [-0.74, 0.36, 10.8, 11.1, 11.4], "r²SCAN+rVV10": [-0.84, 0.35, 10.9, 11.2, 11.5], "optB88-vdW": [-0.61, 0.53, 8.9, 9.6, 10.1], "RPBE": [-0.52, 0.62, 8.0, 8.9, 9.5], "bonds_at_the_saddle": "C–H 1.45 Å", "log10_prefactor": 14.3}, {"step": "cyclo[CCCHCHCH]* → CHCHCHCC*", "times": "2", "rev-vdW-DF2": [-0.28, 0.9, 4.4, 6.0, 7.1], "r²SCAN+rVV10": [-0.32, 0.9, 4.4, 6.0, 7.1], "optB88-vdW": [-0.26, 0.94, 3.9, 5.6, 6.8], "RPBE": [-0.19, 0.99, 3.4, 5.2, 6.4], "bonds_at_the_saddle": "C–C 1.89 Å", "log10_prefactor": 13.9}, {"step": "CHCHCHCC* → CCHCHCC* + H*", "times": "2", "rev-vdW-DF2": [-0.03, 0.69, 7.7, 8.7, 9.4], "r²SCAN+rVV10": [-0.03, 0.73, 7.2, 8.3, 9.1], "optB88-vdW": [0.03, 0.77, 6.8, 8.0, 8.8], "RPBE": [0.04, 0.73, 7.3, 8.3, 9.1], "bonds_at_the_saddle": "C–H 1.63 Å", "log10_prefactor": 14.8}, {"step": "CCHCHCC* → CHCC* + CHC*", "times": "2", "rev-vdW-DF2": [-0.33, 1.19, 2.0, 4.1, 5.5], "r²SCAN+rVV10": [-0.54, 1.13, 2.6, 4.6, 6.0], "optB88-vdW": [-0.25, 1.29, 0.9, 3.1, 4.7], "RPBE": [-0.26, 1.32, 0.6, 2.9, 4.5], "bonds_at_the_saddle": "C–C 1.85 Å", "log10_prefactor": 14.5}, {"step": "CHCC* → CCC* + H*", "times": "2", "rev-vdW-DF2": [0.58, 1.24, 0.6, 2.7, 4.2], "r²SCAN+rVV10": [0.55, 0.6, 2.7, 4.2], "optB88-vdW": [0.56, 1.3, -0.1, 2.2, 3.7], "RPBE": [0.61, 1.38, -0.8, 1.5, 3.2], "bonds_at_the_saddle": "C–H 1.56 Å", "log10_prefactor": 13.6}, {"step": "CCC* → C2* + C*", "times": "2", "rev-vdW-DF2": [-1.1, 0.71, 5.5, 6.8, 7.7], "r²SCAN+rVV10": [-1.14, 0.76, 5.0, 6.4, 7.4], "optB88-vdW": [-1.02, 0.68, 5.9, 7.1, 8.0], "RPBE": [-1.04, 0.64, 6.3, 7.4, 8.2], "bonds_at_the_saddle": "C–C 1.97 Å", "log10_prefactor": 13.1}, {"step": "CHC* → C2* + H*", "times": "2", "rev-vdW-DF2": [-0.3, 0.45, 9.4, 10.1, 10.6], "r²SCAN+rVV10": [-0.37, 0.44, 9.4, 10.1, 10.6], "optB88-vdW": [-0.32, 0.48, 9.1, 9.8, 10.3], "RPBE": [-0.32, 0.45, 9.3, 10.0, 10.5], "bonds_at_the_saddle": "C–H 1.50 Å", "log10_prefactor": 14.0}, {"step": "2 C* → C2*", "rev-vdW-DF2": [-0.78, 1.27, -0.8, 1.6, 3.3], "r²SCAN+rVV10": [-0.82, 1.28, -0.8, 1.6, 3.2], "optB88-vdW": [-0.76, 1.18, 0.2, 2.4, 4.0], "RPBE": [-0.76, 1.16, 0.5, 2.6, 4.2], "bonds_at_the_saddle": "C–C 3.21 Å", "log10_prefactor": 12.8}, {"step": "2 H* → H2*", "times": "6", "rev-vdW-DF2": [0.9, 1.0, 2.9, 4.7, 6.0], "r²SCAN+rVV10": [1.05, 1.12, 1.6, 3.7, 5.1], "optB88-vdW": [0.91, 1.03, 2.6, 4.5, 5.8], "RPBE": [0.9, 1.0, 2.9, 4.7, 6.0], "bonds_at_the_saddle": "H–H 1.21 Å", "log10_prefactor": 13.5}, {"step": "H2* → H2(g)", "times": "6", "rev-vdW-DF2": [0.22, 0.22, 12.4, 12.7, 12.9], "r²SCAN+rVV10": [0.3, 0.3, 11.6, 12.0, 12.3], "optB88-vdW": [0.19, 0.19, 12.8, 13.0, 13.1], "RPBE": [0.03, 0.03, 13.0, 13.1, 13.1], "log10_prefactor": 14.7}, {"step": "Mo* → Mo(s)", "reaction_energy_eV": {"rev-vdW-DF2": -0.21, "r²SCAN+rVV10": -0.24, "optB88-vdW": -0.19, "RPBE": -0.17}}]}, {"dose": "O3", "sum": "26/3 O3(g) + 5 C2* → 10 CO2(g) + 6 O*", "steps": [{"step": "O3(g) → 3 O*", "times": "26/3", "note": "No minimum was found for O3*, whose pieces stand for it.", "rev-vdW-DF2": [-12.58, 0.0, 5.1, 5.0, 5.0], "r²SCAN+rVV10": [-13.39, 0.0, 5.1, 5.0, 5.0], "optB88-vdW": [-12.69, 0.0, 5.1, 5.0, 5.0], "RPBE": [-11.01, 0.0, 5.1, 5.0, 5.0]}, {"step": "C2* + O* → CCO*", "times": "5", "rev-vdW-DF2": [1.1, 1.76, -5.7, -2.5, -0.2], "r²SCAN+rVV10": [1.18, 1.82, -6.4, -3.0, -0.7], "optB88-vdW": [1.12, 1.76, -5.7, -2.5, -0.2], "RPBE": [0.87, 1.62, -4.3, -1.2, 0.9], "bonds_at_the_saddle": "C–O 1.70 Å", "log10_prefactor": 13.0}, {"step": "CCO* → CO* + C*", "times": "5", "rev-vdW-DF2": [0.58, 0.72, 5.8, 7.1, 8.0], "r²SCAN+rVV10": [0.63, 0.75, 5.5, 6.9, 7.8], "optB88-vdW": [0.54, 0.69, 6.2, 7.4, 8.3], "RPBE": [0.52, 0.65, 6.6, 7.7, 8.6], "bonds_at_the_saddle": "C–C 2.15 Å", "log10_prefactor": 13.5}, {"step": "C* + O* → CO*", "times": "5", "rev-vdW-DF2": [0.9, 1.55, -2.9, -0.1, 1.9], "r²SCAN+rVV10": [0.99, 1.65, -4.0, -1.0, 1.2], "optB88-vdW": [0.9, 1.55, -3.0, -0.1, 1.9], "RPBE": [0.62, 1.44, -1.8, 0.8, 2.7], "bonds_at_the_saddle": "C–O 1.76 Å", "log10_prefactor": 13.5}, {"step": "CO* + O* → CO2*", "times": "10", "rev-vdW-DF2": [0.59, 1.16, 0.4, 2.6, 4.1], "r²SCAN+rVV10": [0.58, 1.12, 0.9, 2.9, 4.4], "optB88-vdW": [0.52, 1.18, 0.2, 2.4, 4.0], "RPBE": [0.25, 1.17, 0.3, 2.5, 4.0], "bonds_at_the_saddle": "O–C 1.57 Å", "log10_prefactor": 12.8}, {"step": "CO2* → CO2(g)", "times": "10", "rev-vdW-DF2": [2.0, 2.0, -4.9, -1.3, 1.3], "r²SCAN+rVV10": [2.23, 2.23, -7.4, -3.3, -0.4], "optB88-vdW": [2.03, 2.03, -5.2, -1.5, 1.1], "RPBE": [1.29, 1.29, 2.6, 5.0, 6.6], "log10_prefactor": 16.4}]}, {"dose": "H2", "sum": "6 H2(g) + 6 O* → 6 H2O(g)", "steps": [{"step": "H2(g) → H2*", "times": "6", "rev-vdW-DF2": [-0.22, 0.0, 5.8, 5.7, 5.7], "r²SCAN+rVV10": [-0.3, 0.0, 5.8, 5.7, 5.7], "optB88-vdW": [-0.19, 0.0, 5.8, 5.7, 5.6], "RPBE": [-0.03, 0.0, 4.2, 4.3, 4.4]}, {"step": "H2* → 2 H*", "times": "6", "rev-vdW-DF2": [-0.9, 0.1, 12.6, 12.6, 12.7], "r²SCAN+rVV10": [-1.05, 0.07, 12.9, 12.9, 12.9], "optB88-vdW": [-0.91, 0.12, 12.4, 12.5, 12.5], "RPBE": [-0.9, 0.1, 12.6, 12.6, 12.7], "bonds_at_the_saddle": "H–H 1.21 Å", "log10_prefactor": 13.5}, {"step": "H* + O* → OH*", "times": "12", "rev-vdW-DF2": [0.62, 1.49, -1.9, 0.8, 2.7], "r²SCAN+rVV10": [0.64, 1.62, -3.3, -0.3, 1.7], "optB88-vdW": [0.6, 1.54, -2.4, 0.4, 2.3], "RPBE": [0.4, 1.41, -1.1, 1.5, 3.3], "bonds_at_the_saddle": "O–H 1.35 Å", "log10_prefactor": 13.9}, {"step": "2 OH* → H2O* + O*", "times": "6", "rev-vdW-DF2": [0.44, 0.44, 8.8, 9.7, 10.4], "r²SCAN+rVV10": [0.56, 0.56, 7.6, 8.7, 9.5], "optB88-vdW": [0.51, 0.51, 8.1, 9.1, 9.9], "RPBE": [0.54, 0.54, 7.8, 8.9, 9.7], "bonds_at_the_saddle": "O–H 1.13 Å, H–O 1.32 Å", "log10_prefactor": 13.6}, {"step": "H2O* → H2O(g)", "times": "6", "rev-vdW-DF2": [0.77, 0.77, 7.4, 8.6, 9.5], "r²SCAN+rVV10": [6.1, 7.6, 8.6], "optB88-vdW": [0.77, 0.77, 7.4, 8.7, 9.5], "RPBE": [0.41, 0.41, 11.2, 11.8, 12.2], "log10_prefactor": 15.4}]}]}, "competing_reactions": {"fastest_steps_of_each_reactant_and_ligand": {"MoH2Cp2*": [{"step": "MoH2Cp2* → MoHCp2* + H*", "values": "as above"}, {"step": "MoH2Cp2* → MoH2(cyclo[CCHCHCHCH])(Cp)* + H*", "note": "Its top isn't a converged saddle, but is held where a learned potential's was. In DFT further bonds parted beyond its top.", "rev-vdW-DF2": [-0.31, 1.2, 3.4, 4.9], "r²SCAN+rVV10": [-0.39, 1.31, 0.6, 2.8, 4.4], "optB88-vdW": [-0.38, 1.24, 1.4, 3.5, 5.0], "RPBE": [-0.44, 1.16, 2.2, 4.2, 5.6], "log10_prefactor": 14.4}, {"step": "MoH2Cp2* + O* → MoH2(cyclo[CCHCHCHCH])(Cp)* + OH*", "note": "In DFT further bonds parted beyond its top.", "rev-vdW-DF2": [0.31, 1.28, 0.7, 2.8, 4.4], "r²SCAN+rVV10": [0.25, 1.0, 3.1, 4.5], "optB88-vdW": [0.22, 1.31, 0.3, 2.5, 4.1], "RPBE": [-0.04, 1.22, 1.2, 3.3, 4.7], "bonds_at_the_saddle": "C–H 1.42 Å, H–O 1.24 Å", "log10_prefactor": 14.1}, {"step": "MoH2Cp2* → MoH2Cp2(g)", "rev-vdW-DF2": [5.24, 5.24, -39.3, -29.4, -22.4], "r²SCAN+rVV10": [5.76, 5.76, -44.9, -34.0, -26.3], "optB88-vdW": [5.02, 5.02, -36.9, -27.4, -20.7], "RPBE": [2.78, 2.78, -13.1, -7.7, -4.0], "log10_prefactor": 16.7}], "H2*": [{"step": "H2* → H2(g)", "values": "as above"}, {"step": "H2* → 2 H*", "values": "as above"}], "(Cp)*": [{"step": "(Cp)* → cyclo[CCHCHCHCH]* + H*", "rev-vdW-DF2": [-0.03, 0.94, 4.0, 5.5, 6.6], "r²SCAN+rVV10": [-0.14, 0.99, 3.5, 5.1, 6.2], "optB88-vdW": [0.03, 1.03, 3.1, 4.8, 5.9], "RPBE": [0.1, 1.05, 2.9, 4.6, 5.8], "bonds_at_the_saddle": "C–H 1.58 Å", "log10_prefactor": 13.8}, {"step": "(Cp)* + O* → cyclo[CCHCHCHCH]* + OH*", "rev-vdW-DF2": [0.58, 1.31, 0.0, 2.2, 3.8], "r²SCAN+rVV10": [0.5, 1.4, -0.9, 1.4, 3.1], "optB88-vdW": [0.63, 1.34, -0.4, 1.9, 3.5], "RPBE": [0.5, 1.12, 2.0, 3.9, 5.2], "bonds_at_the_saddle": "C–H 1.41 Å, H–O 1.23 Å", "log10_prefactor": 13.7}]}, "the_precursor_alone": {"gases_given_off_less_taken_up_per_nm2": {"H2(g)": 8.7, "MoH2Cp2(g)": -1.5, "CpH(g)": 0.09}, "left_on_each_nm2": {"C2*": 7.2, "Mo*": 0.97}, "one_of_its_routes": "MoH2Cp2(g) → Mo(s) + 6 H2(g) + 5 C2*", "steps": [{"step": "MoH2Cp2(g) → MoH2Cp2*", "values": "as above"}, {"step": "MoH2Cp2* → MoHCp2* + H*", "values": "as above"}, {"step": "MoHCp2* → MoCp2* + H*", "values": "as above"}, {"step": "MoCp2* → Mo(Cp)* + (Cp)*", "rev-vdW-DF2": [-0.63, 0.53, 8.2, 9.1, 9.7], "r²SCAN+rVV10": [-0.63, 0.53, 8.3, 9.1, 9.7], "optB88-vdW": [-0.76, 0.55, 8.0, 8.8, 9.5], "RPBE": [-1.24, 0.59, 7.6, 8.6, 9.2], "bonds_at_the_saddle": "Mo–C 3.13 Å", "log10_prefactor": 13.7}, {"step": "Mo(Cp)* → Mo(cyclo[CCHCHCHCH])* + H*", "values": "as above"}, {"step": "Mo(cyclo[CCHCHCHCH])* → Mo* + cyclo[CCHCHCHCH]*", "values": "as above"}, {"step": "(Cp)* → cyclo[CCHCHCHCH]* + H*", "values": "as above"}, {"step": "cyclo[CCHCHCHCH]* → cyclo[CCCHCHCH]* + H*", "times": "2", "values": "as above"}, {"step": "cyclo[CCCHCHCH]* → CHCHCHCC*", "times": "2", "values": "as above"}, {"step": "CHCHCHCC* → CCHCHCC* + H*", "times": "2", "values": "as above"}, {"step": "CCHCHCC* → CHCC* + CHC*", "times": "2", "values": "as above"}, {"step": "CHCC* → CCC* + H*", "times": "2", "values": "as above"}, {"step": "CCC* → C2* + C*", "times": "2", "values": "as above"}, {"step": "CHC* → C2* + H*", "times": "2", "values": "as above"}, {"step": "2 C* → C2*", "values": "as above"}, {"step": "2 H* → H2*", "times": "6", "values": "as above"}, {"step": "H2* → H2(g)", "times": "6", "values": "as above"}, {"step": "Mo* → Mo(s)", "values": "as above"}]}, "by_thermodynamics": {"about": "Each reactant's most favourable overall reaction by itself or with the film, whatever its rate, among the calculated solids and this network's gases, by rev-vdW-DF2's free energy at 300 °C.", "MoH2Cp2": {"reaction": "19 Mo(s) + MoH2Cp2(g) → 10 Mo2C(s) + 6 H2(g)", "electronic energy, and free energy at 200, 300 and 400 °C with each gas at 1 bar, in eV": {"rev-vdW-DF2": [-7.08, -11.15, -11.71, -12.3], "r²SCAN+rVV10": [-6.01, -10.07, -10.64, -11.23], "optB88-vdW": [-6.64, -10.7, -11.27, -11.86], "RPBE": [-4.25, -8.32, -8.88, -9.47]}, "agreement": "The functionals agree on the sign at 300 °C, where they differ by up to 2.83 eV, or 27% of its mean size."}, "O3": {"reaction": "3/2 Mo(s) + O3(g) → 3/2 MoO2(s)", "electronic energy, and free energy at 200, 300 and 400 °C with each gas at 1 bar, in eV": {"rev-vdW-DF2": [-10.72, -9.65, -9.43, -9.23], "r²SCAN+rVV10": [-11.53, -10.45, -10.24, -10.03], "optB88-vdW": [-11.21, -10.13, -9.92, -9.71], "RPBE": [-9.26, -8.18, -7.97, -7.76]}, "agreement": "The functionals agree on the sign at 300 °C, where they differ by up to 2.27 eV, or 24% of its mean size."}, "H2": "none"}, "decomposition_in_the_gas": {"method": "Single points in Gaussian bases in our DFT code, on PBE0-D3(BJ) structures, for the single steps that a search with the learned potential OrbMol-v2 found likeliest. Saddles have transition-state theory's rates, and bonds that break without one a ceiling, from rejoining at every collision. The rates are for 10 Pa of the vapour in 100 Pa of N2, and are forward ones alone, so less is lost where the products rejoin. Surfaces, chains and routes of several steps aren't counted, and can be far faster. Against 5 measured rates of silanes' and aluminium alkyls' eliminations at high pressure, the rates were off by a mean factor of 18.1 in ωB97M-V, 19.8 in PBE0-D3(BJ) and 86.0 in r²SCAN-D4. As free-energy barriers, in ωB97M-V, 8 differences between them of over 0.2 eV (0.68 on average) were 29% off, and 100% had the right sign. So ωB97M-V missed our pass mark (tenfold, with differences under 50% off and 85% right in sign). No transition metal's rate was checked, nor the slowing at low pressure. These rates aren't in the simulation.", "MoH2Cp2": {"fastest_at_400_°C": "MoH2Cp2 → MoCp2 + H2", "doubts": ["Some of these results are doubtful; see the notes after them."], "log10 of a ceiling on the calculated channels' forward rate per second at 200, 300 and 400 °C": {"ωB97M-V": [-1.3, 1.6, 3.7], "PBE0-D3(BJ)": [-1.9, 1.2, 3.3], "r²SCAN-D4": [-2.4, 0.8, 3.0], "ωB97M(2)": [-4.0, -0.6, 1.8]}, "notes_on_the_results": {"doubts": ["The fastest channel, MoH2Cp2 → MoCp2 + H2, needs a change of spin, so its real rate may be lower by many powers of ten.", "CCSD(T)'s barrier of MoH2Cp2 → MoCp2 + H2 isn't given, as its restricted orbitals can't hold opposed spins."]}}, "O3": {"fastest_at_400_°C": "O3 → O2 + O", "log10 of a ceiling on the calculated channels' forward rate per second at 200, 300 and 400 °C": {"ωB97M-V": [0.5, 1.8, 2.7], "PBE0-D3(BJ)": [0.5, 1.8, 2.7], "r²SCAN-D4": [-1.4, 0.2, 1.4], "ωB97M(2)": [0.3, 1.6, 2.5], "CCSD(T)": [-1.6, 0.1, 1.3]}}, "H2": {"fastest_at_400_°C": "H2 → 2 H", "log10 of a ceiling on the calculated channels' forward rate per second at 200, 300 and 400 °C": {"ωB97M-V": [-39.8, -31.6, -25.8], "PBE0-D3(BJ)": [-38.0, -30.1, -24.5], "r²SCAN-D4": [-39.4, -31.3, -25.6], "ωB97M(2)": [-39.8, -31.6, -25.8], "CCSD(T)": [-40.2, -31.9, -26.1]}}}}, "simulated_growth": {"about": "Simulated every 25 °C. Growth is the metal's atoms a nm² in the last cycle, and counts from 0.15. It's unlimited, as in chemical vapour deposition, if it's over 30 or if a dose of the precursor by itself still deposits over a quarter as much after 200 to 1,900 s of it, on the shared steps, which lack any traps or routes that this cycle's add. That deposit may then still be changing, by tenfold or more. What one reactant deposits otherwise is named at about that share, and etching is a net loss of the metal. Such rates assume an endless supply of gas. Self-limited growth needn't be saturated, since the cycle may clear the residues that stop a reactant by itself. A window is where growth is self-limited, the metal's share of the deposit is within 9 at.% of the film's, the precursor doesn't go on depositing with its residues, and no foreign solid is named. One is named only if it's favoured at the end of every dose (in unlimited growth, of the precursor's), among the elements and the incomplete set of compounds, nearly all binary, that were calculated. The face also has to hold over one atom a nm² of each of its foreign elements, even if only in whole ligands, so a solid may be favoured within a window too. Of several, the one that gains most for each of its atoms is named, though another may be more stable. Where the cycles swing, and no solid passes that test in all of them, one that passes it in over half of them is named. All four functionals put every checked deposition from a halide, a carbonyl or RuO4 too far uphill, by about half of its enthalpy's mean size, so a lack of growth, or etching, may be false even where they agree.", "doubt": "As the precursor lands, a ligand already lets go of much of its hold on the metal, so its binding includes that, and its first barriers aren't those of the whole molecule. Whether a search finds such a form is partly chance, and can make similar precursors' binding differ by over 2 eV. The precursor's carbon has no sink in the model's main runs, so any that stays shuts the face, and limits the growth by assumption. A lack of deposition by the precursor alone, or a window's upper end, is therefore no sign that it's stable. In the other limit, if its carbon can also become graphite with no barrier, which may be too easy, the precursor alone first goes on depositing at 125 °C in rev-vdW-DF2. Only bare C atoms and chains become graphite, so any other fragments can jam the face, and delay that by over 100 K. MoO3 leaves as fast as its vapour pressure in the model allows at 625 to 650 °C in rev-vdW-DF2; 300 to 375 °C in RPBE. That rate is an upper bound, and the pressure can be several powers of ten off, so any etching, onset or end of growth there is unsure. At 325 °C in RPBE the cycles don't settle, but swing, and their mean is given. Such swings need the model's uniform layer, and may not be real. Near or below the simulated amounts of O*, DFT's layers rebuild the face or react, so their saturation is unsure, and a real face may go on reacting. Whether rev-vdW-DF2 has a window rests on which adsorbates are assumed to crowd each other.", "rev-vdW-DF2": {"outcomes": {"50 to 250 °C": "no growth of Mo, with solid MoO2 favoured", "275 °C": "self-limited growth, with solid MoO2 favoured", "300 to 650 °C": "self-limited growth"}, "°C": [100, 150, 200, 250, 300], "Mo in a cycle": [0, 0, 0, 0, 2.4], "Mo from the precursor alone, with no sink for its carbon": [0, 0, 0, 0, 0, 0, 0], "Mo from the precursor alone, if its residues can form solids, and its carbon graphite, with no barrier": [0.029, 1.4, 15, 190, 1800, 11000, 56000], "C left in broken ligands by its first dose": [8.1, 17, 17, 16, 16, 15], "at_250_°C_where_the_cycles_give_no_growth": {"left_on_each_nm2": {"Mo*": 0.35, "MoO3*": 0.061}}}, "r²SCAN+rVV10": {"outcomes": {"50 to 250 °C": "no growth of Mo, with solid MoO2 favoured", "275 to 325 °C": "self-limited growth, with solid MoO2 favoured", "350 to 650 °C": "self-limited growth"}, "°C": [100, 150, 200, 250, 300], "Mo in a cycle": [0, 0, 0, 0, 2.3], "Mo from the precursor alone, with no sink for its carbon": [0.024, 0, 0, 0, 0, 0, 0], "Mo from the precursor alone, if its residues can form solids, and its carbon graphite, with no barrier": [0.025, 0.84, 8.5, 110, 1000, 7100, 36000], "C left in broken ligands by its first dose": [6.3, 11]}, "optB88-vdW": {"outcomes": {"50 to 250 °C": "no growth of Mo, with solid MoO2 favoured", "275 to 300 °C": "self-limited growth, with solid MoO2 favoured", "325 to 650 °C": "self-limited growth"}, "°C": [100, 150, 200, 250, 300], "Mo in a cycle": [0, 0, 0, 0, 2.4, 2.5, 1.9], "Mo from the precursor alone, with no sink for its carbon": [0.029, 0, 0, 0, 0, 0, 0], "Mo from the precursor alone, if its residues can form solids, and its carbon graphite, with no barrier": [0.027, 0.33, 460, 3400, 18000], "C left in broken ligands by its first dose": [5.4, 16, 18, 18, 17, 16, 16]}, "RPBE": {"outcomes": {"50 to 300 °C": "no growth of Mo, with solid Mo4O11 favoured", "325 °C": "self-limited growth", "350 to 650 °C": "etching"}, "°C": [100, 150, 200, 250, 300], "Mo in a cycle": [0, 0, 0, 0, -0.1, -1.3, -2.4], "Mo from the precursor alone, with no sink for its carbon": [0.0058, 0, 0, 0, 0, 0, 0], "Mo from the precursor alone, if its residues can form solids, and its carbon graphite, with no barrier": [0.025, 0.064, 2.1, 17, 160, 1100, 5000], "where_the_layer_swings_from_cycle_to_cycle_so_that_the_last_ones'_mean_is_given": "325 °C", "C left in broken ligands by its first dose": [8.6, 10, 16, 15, 15, 15], "at_300_°C_where_the_cycles_give_no_growth": {"left_on_each_nm2": {"O*": 11, "Mo*": 1.1}}}, "rev-vdW-DF2, if every adsorbate crowds every other": {"50 to 100 °C": "no growth of Mo, with solid MoO2 favoured", "125 to 425 °C": "no growth of Mo, with solid C favoured", "450 °C": "no growth of Mo, with solid MoO2 favoured", "475 to 600 °C": "self-limited growth, with solid Mo2C favoured", "625 to 650 °C": "self-limited growth"}}, "one_simulated_cycle": {"about": "Only the largest amounts are given.", "doses": [{"dose": "MoH2Cp2", "gases_given_off_less_taken_up": {"H2(g)": 9.2, "MoH2Cp2(g)": -1.6, "CO(g)": 1.4, "CpH(g)": 0.14}, "left_after_its_purge": {"C2*": 6.9, "MoO2*": 2.9, "O*": 1.3, "MoO3*": 1.0, "Mo*": 0.72}}, {"dose": "O3", "gases_given_off_less_taken_up": {"O2(g)": 23000000, "O3(g)": -15000000, "CO2(g)": 12, "CO(g)": 1.6}, "left_after_its_purge": {"O*": 13, "MoO3*": 3.0, "MoO2*": 0.87, "Mo*": 0.72}}, {"dose": "H2", "gases_given_off_less_taken_up": {"H2(g)": -12, "H2O(g)": 12}, "left_after_its_purge": {"MoO2*": 3.2, "O*": 1.4, "MoO3*": 1.2, "Mo*": 0.72}}]}, "simulated_window_up_to_400_°C": {"rev-vdW-DF2": "300 to 400 °C", "optB88-vdW": "325 to 400 °C", "RPBE": "325 °C", "rev-vdW-DF2, if every adsorbate crowds every other": "none", "what the precursor's own deposition leaves of each window if its carbon can also become graphite with no barrier": {"rev-vdW-DF2": "none", "optB88-vdW": "none", "RPBE": "none"}, "caveat": "Within rev-vdW-DF2's window, a long dose of the precursor by itself favours solid C. It might go on decomposing on that solid, which the model can't show, so a real window may end far lower.", "solids_within_a_cycle": "The model keeps such atoms on top, for another dose to remove, so a real film may be less pure, or that solid.", "self-limited growth, without the window's other conditions": {"rev-vdW-DF2": "275 to 400 °C", "optB88-vdW": "275 to 400 °C", "RPBE": "325 °C"}}}